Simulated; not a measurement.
{"formula": "CaTiPd6", "space_group": "P4/mmm", "property": "plasma frequency and Fermi velocity", "method": {"name": "r²SCAN", "program": "The DFT code and BoltzTraP2 26.3.1", "known_error": "In our tests on 28 metals, its plasma frequencies missed the measured ones by 13% in the median and were mostly too high, most of all in the magnets Fe and FeSn, at 1.7 and 2.6 times the measured."}, "notes": ["BoltzTraP2 interpolated the bands from 999 irreducible k-points. The sums over the Fermi surface are at 300 K, without spin–orbit coupling. The plasma frequency is Drude's, unscreened. All electrons are taken to have one mean free path λ, which isn't calculated. Correlations that make electrons heavier are left out."], "structure": {"cell": {"a": 4, "c": 7.959}, "sites": [["Ca", "1a", 0, 0, 0], ["Ti", "1b", 0, 0, 0.5], ["Pd", "1c", 0.5, 0.5, 0], ["Pd", "1d", 0.5, 0.5, 0.5], ["Pd", "4i", 0, 0.5, 0.2702]], "relaxed_in": "r²SCAN", "starting_structure": "a calculated one, made by putting other elements into a structure from the Materials Project or the Crystallography Open Database and relaxing it with the learned potential PET-OMat"}, "values": {"plasma_frequency_eV": 3.61, "rms_fermi_velocity_1e5_m_per_s": 3.59, "resistivity_times_mean_free_path_1e-16_ohm_m2": 15.7, "lowest_plasma_frequency_eV": 3.51, "highest_plasma_frequency_eV": 3.8, "resistivity_times_mean_free_path_along_best_axis_1e-16_ohm_m2": 15.1, "resistivity_times_mean_free_path_along_worst_axis_1e-16_ohm_m2": 16.1}, "ground_state": {"method": "r²SCAN", "program": "dft", "energy_above_hull_meV_per_atom": 16, "magnetic_order": "none"}, "notes_on_the_results": {"notes": ["The plasma frequency is 3.51 eV in the ab plane and 3.80 along c, with a root mean square of 3.61. On their own k-mesh, these sums have 0.61 states per eV and atom at the Fermi level.", "The resistivity times λ is 16.1 × 10⁻¹⁶ Ω m² in the ab plane and 15.1 along c, with a harmonic mean of 15.7."]}, "run_times": {"this_property": ["r²SCAN single point with band energies, 2 runs (8 atoms, 384 k-points): 19 s (bands at 65 k-points) and 22 s (bands at 160 k-points) on 4 vCPUs (AMD EPYC).", "r²SCAN single point with band energies, 5 runs (8 atoms, 384 k-points): from 10 s (bands at 369 k-points) to 18 s (bands at 999 k-points) on 16 vCPUs (AMD EPYC), summing to 70 s.", "BoltzTraP2, band interpolation and Boltzmann transport, 4 runs (8 atoms, 6 bands): from 5 s (65 irreducible k-points) to 13 s (999 irreducible k-points) on 4 vCPUs (AMD EPYC), summing to 30 s.", "Together these used 23 vCPU-minutes."]}}